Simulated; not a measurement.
{"formula": "C12H15N3O", "space_group": "P-1", "property": "orbital make-up of the electronic states", "method": {"name": "r²SCAN+rVV10, with Löwdin's projections of the states", "program": "our DFT code", "known_error": "In our tests on 61 crystals, our DFT code and VASP agreed within 0.05 eV on a centre and 1 point on a share nine times in ten, but another choice of orbitals often changes a share by 10 to 60% of itself, and typically moves a centre by 0.1 eV, or by 0.3 for an early metal's d and 0.7 for a metal's p."}, "notes": ["Our DFT code projects the states on free atoms' orbitals, made orthogonal by Löwdin's method, and our own script averages over energy, so counts and shares are approximate.", "A shell's centre is the mean energy of the middle 80% of its filled states, over all its element's atoms, and its marks are the means around their 10% and 90% points. Its count includes its share of the bonds, so a formally empty shell has one too.", "What a shell has below the lowest energy that is counted, as in the 2s bands of N, O and F, is left out, so its count can be short.", "Energies are from the valence-band top, and states are counted down to −12 eV. A shell may have gaps between its marks, so its centre is a mean and needn't be a level. Weight in a distant band can pull a mark far out, and the centre too.", "The shares of the highest filled and the lowest empty state are means over any states that are degenerate with them. Those within 0.3 eV can differ, since a flatter band nearby can outweigh that state.", "The rest of the states lies in shells that aren't named, such as most elements' outer s, or in no orbital, as between the atoms.", "The remaining notes are on the crystal's structure and ground state.", "In a crystal of molecules, the gap in r²SCAN+rVV10 was typically 35 to 45% narrower than by G₀W₀ in our tests."], "values": {"filled_shells": {"C 2p": {"electrons_per_atom": 2.8, "centre_eV": -5.25, "lower_mark_eV": -9.3, "upper_mark_eV": -1.8}, "H 1s": {"electrons_per_atom": 0.7, "centre_eV": -5.94, "lower_mark_eV": -10.0, "upper_mark_eV": -3.4}, "O 2p": {"electrons_per_atom": 4.7, "centre_eV": -3.08, "lower_mark_eV": -6.7, "upper_mark_eV": -1.2}, "N 2p": {"electrons_per_atom": 3.6, "centre_eV": -5.22, "lower_mark_eV": -10.0, "upper_mark_eV": -0.8}}, "shares_within_0.3_eV_of_the_valence_band_top_percent": {"N 2p": 57, "C 2p": 28, "H 1s": 7, "O 2p": 6, "the rest": 3}, "shares_within_0.3_eV_of_the_conduction_band_bottom_percent": {"C 2p": 82, "H 1s": 5, "N 2p": 4, "the rest": 8}, "shares_of_the_highest_filled_state_percent": {"N 2p": 56, "C 2p": 29, "H 1s": 7, "O 2p": 5, "the rest": 3}, "shares_of_the_lowest_empty_state_percent": {"C 2p": 77, "N 2p": 7, "H 1s": 7, "the rest": 9}}, "structure": {"cell": {"a": 5.931, "b": 6.56, "c": 14.028, "alpha": 96.96, "beta": 90.91, "gamma": 100.57}, "sites": [["C", "2i", -0.0138, 0.2232, 0.1229], ["C", "2i", 0.0561, 0.8658, 0.7927], ["C", "2i", 0.0508, 0.9129, 0.3318], ["C", "2i", 0.0761, 0.7967, 0.5652], ["C", "2i", 0.0785, 0.3141, 0.6921], ["C", "2i", 0.0967, 0.0209, 0.2427], ["C", "2i", 0.1826, 0.2043, 0.0716], ["C", "2i", 0.2262, 0.3049, 0.9815], ["C", "2i", 0.2928, 0.0007, 0.1919], ["C", "2i", 0.3214, 0.2922, 0.6721], ["C", "2i", 0.3356, 0.0923, 0.108], ["C", "2i", 0.5214, 0.4589, 0.7023], ["H", "2i", 0.0255, 0.4181, 0.6439], ["H", "2i", 0.0563, 0.3811, 0.7656], ["H", "2i", 0.1357, 0.6902, 0.9037], ["H", "2i", 0.0733, 0.2684, 0.9335], ["H", "2i", 0.2094, 0.8459, 0.7541], ["H", "2i", 0.2115, 0.9236, 0.3726], ["H", "2i", 0.224, 0.5694, 0.4956], ["H", "2i", 0.2708, 0.4752, 0.9982], ["H", "2i", 0.367, 0.2522, 0.9424], ["H", "2i", 0.3205, 0.5817, 0.3253], ["H", "2i", 0.4143, 0.8089, 0.5313], ["H", "2i", 0.4152, 0.9156, 0.2193], ["H", "2i", 0.4924, 0.0785, 0.071], ["H", "2i", 0.5, 0.6047, 0.6761], ["H", "2i", 0.4618, 0.5087, 0.2191], ["O", "2i", 0.1234, 0.305, 0.4388], ["N", "2i", 0.1165, 0.9997, 0.6076], ["N", "2i", 0.2571, 0.7185, 0.5305], ["N", "2i", 0.3364, 0.1167, 0.6231]], "relaxed_in": "r²SCAN+rVV10", "starting_structure": "a measured one from the Crystallography Open Database"}, "ground_state": {"method": "r²SCAN+rVV10", "program": "our DFT code", "energy_above_hull_meV_per_atom": 154, "magnetic_order": "none"}, "notes_on_the_results": {"notes": ["The remaining notes are on the crystal's structure and ground state.", "Its volume ends 8% smaller than in the measured structure from which it began. The calculation leaves out thermal and zero-point expansion."]}, "run_times": {"this_property": ["Our DFT code, r²SCAN+rVV10 single point with density of states (62 atoms, 60 k-points, 360-point k-mesh for the density of states): 1.7 min on 16 vCPUs (AMD EPYC)."]}}